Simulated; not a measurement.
{"material": "amorphous SiO₂/largely crystalline HfO₂ with an oxide layer of 75% Yb and 25% Mg", "family": "dipole layers between amorphous silica and largely crystalline hafnia", "design": {"dopant": "Mg", "codopant": "Yb", "share": 75}, "added_cations_1e14_per_cm2": {"Mg": 1.81, "Yb": 5.44}, "method": "Learned potentials made this structure. NEP89 quenched the two films, and PET-MAD relaxed them, and then, with every mass set to 25 u, melted the middle of the stack at 5000 K, held it at 3200 K for 4.5 ps, cooled it to 1400 K in 9 ps and then to 100 K, and relaxed it. r²SCAN in VASP at 420 eV (PAW, Γ point, dipole correction) then relaxed it for up to 12 steps, towards 0.12 eV/Å. Atoms tagged 0 stayed where the potentials put them, and those tagged 2 moved as one body. A threshold shift is the vacuum step of a blank, which is the same stack with a layer of HfO₂, less this stack's. The learned potential is poor for open 4f shells, so it melted Lu in place of Yb, and only the DFT relaxation tells the two apart. There Yb is trivalent, with its 4f electrons held in the core, so their levels are left out of the gap. Our DFT code has no PAW file of Eu, Gd or Yb with 4f in the core, so VASP calculated these cells. The undoped ones are our DFT code's.", "check_against_measurements": "This method missed its check: for six elements, differences between mean shifts were 0.32 V off, where 0.25 was allowed and predicting no change gives 0.44. That supports a large change's direction, and not its size. The other quantities are unchecked. No measured shift was compared for Yb.", "limits": "There is no silicon channel, gate metal or fixed charge, and the layer was put at the interface by hand. The potentials have no explicit long-range electrostatics. PET-MAD's energies favour large dipoles more than r²SCAN's do, so it probably exaggerates differences between layers. The slab's free faces can set its gap. The melt's height is fixed by an assumed volume for each oxide, which the added thickness mostly repeats.", "note": "This is one small glass. Its step scatters from glass to glass by 0.6 to 1.2 V, depending on the layer, so only the mean of many is a prediction. A state's shares are of its weight inside VASP's PAW spheres, and another division would give other shares.", "zero_of_the_shifts": "The blank only adds HfO₂ to HfO₂, which should shift nothing, yet its vacuum step lies 0.26 ± 0.05 V from that of the stack with no layer, for an unknown cause. So the zero of these shifts is unsure by about that much, and those from the blank were mostly more negative than the measured ones.", "threshold_shift_of_all_cells_V": {"mean": -0.277, "standard_error": 0.067, "cells": 126, "mean_from_the_stack_with_no_layer": -0.003}, "r2SCAN": {"vacuum_step_hafnia_less_silica_eV": -0.613, "slab_gap_eV": 4.257, "highest_filled_state_shares": {"O": 0.93, "Si": 0.0, "Hf": 0.07, "Mg": 0.0, "Yb": 0.0}, "lowest_empty_state_shares": {"O": 0.32, "Si": 0.16, "Hf": 0.38, "Mg": 0.02, "Yb": 0.12}, "threshold_shift_V": -0.653, "largest_force_left_eV_per_angstrom": 0.302, "dopants": {"Mg": {"effective_coordination_number": 3.78, "oxygen_bond_angstrom": 2.007, "share_of_its_oxygens_on_Si": 0.75, "share_of_its_oxygens_on_Hf": 0.12}, "Yb": {"effective_coordination_number": 5.76, "oxygen_bond_angstrom": 2.239, "share_of_its_oxygens_on_Si": 0.54, "share_of_its_oxygens_on_Hf": 0.54}}, "Si_O_Si_bridges": 38, "oxygens_on_one_Si": 20, "O_O_bonds": 0}, "structure_from_the_learned_potentials": {"cell_angstrom": [10.5, 10.5, 29.0], "elements": "O O Si O O O O O O Si Si O Si Si Si O O O Si O O O Si O O O Si Si O O Si O O O Si O Si O O Si O O O O O Si O Si O Si Si O O Si Si Si O O O O O Si O O O O Si Si O O O O Hf O O Hf Hf O O Hf O O O Hf O O O O O O O O O Hf O O O Hf Hf O O Hf O Hf O O Hf O Hf O Hf O O O Hf O Hf Hf O O O O O Hf Hf O Hf Hf Hf Hf O O O O O O Hf O O O O Hf O O O Mg O Mg O O Yb O O O O Yb O Yb Yb O O Yb Yb", "tags": "0111101110000010111110111110000101101110001000100110001101101110110101012112212111112221121122221122211112222121211112222211211211111122112222221111111111111111111", "positions_angstrom": [[4.499, 5.243, 8.149], [2.124, 3.078, 9.742], [2.041, 3.628, 19.049], [9.079, 10.47, 20.072], [3.482, 5.771, 13.891], [5.368, 9.921, 7.979], [8.844, 3.265, 13.446], [0.299, 9.796, 10.522], [9.099, 4.656, 10.973], [0.792, 3.009, 8.8], [7.914, 2.068, 6.525], [8.447, 5.785, 8.659], [2.76, 0.124, 5.785], [0.438, 2.083, 6.015], [8.857, 6.118, 10.227], [2.792, 8.955, 5.372], [2.273, 3.677, 12.431], [10.14, 7.134, 10.564], [8.117, 3.983, 12.142], [7.694, 6.999, 10.861], [9.74, 8.984, 12.755], [0.823, 3.657, 5.63], [5.096, 10.199, 10.719], [5.869, 0.954, 9.987], [8.589, 8.379, 15.599], [9.498, 0.972, 11.989], [2.545, 2.624, 11.236], [3.788, 9.513, 8.173], [1.086, 4.467, 8.081], [6.609, 2.054, 5.52], [2.963, 7.455, 6.202], [3.068, 5.896, 10.518], [4.731, 3.863, 5.895], [7.02, 2.849, 11.531], [4.417, 5.677, 9.717], [4.02, 1.155, 5.367], [5.424, 3.322, 11.507], [0.414, 6.608, 14.93], [4.595, 10.311, 12.246], [8.201, 5.135, 7.202], [9.337, 1.757, 5.772], [6.716, 5.608, 6.633], [1.664, 1.266, 11.529], [8.079, 3.522, 7.23], [2.84, 0.066, 7.404], [6.01, 0.874, 8.395], [5.319, 7.028, 9.734], [5.057, 2.26, 6.053], [9.622, 5.495, 6.432], [0.202, 0.914, 10.893], [8.985, 10.462, 13.126], [3.342, 8.028, 7.68], [1.396, 0.926, 5.325], [5.08, 5.308, 6.62], [0.638, 6.405, 16.521], [6.206, 7.543, 10.974], [7.493, 1.018, 7.716], [1.564, 7.919, 12.188], [3.39, 3.15, 18.263], [1.676, 6.366, 6.219], [5.348, 4.583, 10.538], [8.216, 3.264, 14.989], [10.308, 2.117, 9.839], [4.261, 6.503, 5.822], [3.765, 9.685, 9.835], [6.315, 9.133, 10.732], [0.707, 5.04, 6.569], [0.202, 8.419, 11.434], [0.707, 1.94, 7.597], [4.155, 2.335, 11.154], [5.08, 1.998, 7.666], [9.676, 0.308, 14.637], [9.017, 4.76, 22.136], [5.439, 10.315, 19.864], [7.226, 7.521, 18.018], [3.766, 2.173, 23.242], [7.266, 2.174, 23.244], [4.417, 5.811, 17.928], [5.515, 6.122, 23.617], [7.788, 6.646, 16.249], [1.927, 10.372, 19.945], [5.439, 7.597, 19.773], [7.193, 4.818, 17.861], [3.716, 10.292, 15.754], [0.262, 8.896, 21.86], [9.018, 3.318, 23.666], [3.765, 8.895, 21.857], [0.584, 3.367, 18.376], [3.472, 8.555, 14.736], [3.769, 6.174, 21.658], [8.812, 2.325, 19.122], [7.312, 10.352, 17.948], [7.26, 8.894, 21.859], [9.01, 10.008, 22.143], [7.263, 6.176, 21.658], [9.011, 0.874, 23.616], [2.014, 2.331, 20.065], [0.143, 1.267, 19.626], [5.513, 10.012, 22.146], [7.27, 3.645, 21.85], [2.014, 3.315, 23.659], [1.95, 9.21, 18.24], [5.507, 4.892, 19.997], [5.219, 4.027, 17.763], [4.209, 1.314, 14.665], [0.266, 6.176, 21.657], [5.518, 4.762, 22.135], [5.514, 0.877, 23.622], [0.262, 7.419, 23.246], [5.675, 2.234, 18.936], [3.764, 7.42, 23.246], [0.429, 0.457, 17.829], [9.01, 8.564, 23.671], [3.428, 0.331, 17.807], [9.163, 4.113, 18.187], [2.112, 7.779, 19.544], [6.993, 6.135, 19.573], [0.264, 2.172, 23.24], [2.013, 6.12, 23.613], [3.768, 3.644, 21.848], [2.014, 0.873, 23.613], [0.262, 0.925, 21.657], [5.611, 9.698, 16.217], [7.313, 1.009, 19.531], [7.26, 7.419, 23.247], [3.769, 8.355, 17.576], [0.421, 1.4, 16.009], [2.013, 10.007, 22.141], [5.714, 8.976, 18.215], [3.638, 6.599, 19.607], [2.263, 4.968, 19.897], [9.312, 2.878, 16.197], [4.758, 4.246, 15.85], [7.293, 5.22, 12.651], [3.771, 0.925, 21.659], [2.013, 8.563, 23.669], [3.819, 1.322, 19.487], [1.614, 10.237, 15.653], [7.261, 0.925, 21.66], [0.266, 3.645, 21.846], [5.511, 8.566, 23.675], [2.017, 4.759, 22.135], [9.014, 6.122, 23.615], [5.516, 3.32, 23.661], [5.192, 3.443, 13.131], [2.29, 5.65, 12.245], [1.737, 2.614, 15.534], [5.881, 1.394, 13.581], [9.716, 5.81, 17.145], [5.96, 6.845, 15.578], [5.738, 5.502, 13.904], [7.424, 10.451, 13.467], [7.125, 2.05, 15.11], [5.425, 7.26, 12.382], [7.694, 4.785, 15.258], [3.736, 6.611, 15.983], [1.984, 5.645, 16.874], [0.177, 8.674, 14.934], [3.33, 3.39, 14.434], [8.805, 5.079, 19.895], [0.748, 8.009, 17.024], [7.55, 10.371, 15.76], [3.647, 8.408, 12.711]]}, "structure_after_r2SCAN": {"cell_angstrom": [10.5, 10.5, 29.0], "elements": "O O Si O O O O O O Si Si O Si Si Si O O O Si O O O Si O O O Si Si O O Si O O O Si O Si O O Si O O O O O Si O Si O Si Si O O Si Si Si O O O O O Si O O O O Si Si O O O O Hf O O Hf Hf O O Hf O O O Hf O O O O O O O O O Hf O O O Hf Hf O O Hf O Hf O O Hf O Hf O Hf O O O Hf O Hf Hf O O O O O Hf Hf O Hf Hf Hf Hf O O O O O O Hf O O O O Hf O O O Mg O Mg O O Yb O O O O Yb O Yb Yb O O Yb Yb", "tags": "0111101110000010111110111110000101101110001000100110001101101110110101012112212111112221121122221122211112222121211112222211211211111122112222221111111111111111111", "positions_angstrom": [[4.499, 5.243, 8.149], [2.153, 2.986, 9.673], [1.548, 4.168, 18.695], [8.593, 10.951, 19.773], [3.217, 6.116, 13.492], [5.368, 9.921, 7.979], [8.49, 3.394, 13.345], [-0.004, 9.943, 10.332], [9.04, 4.782, 11.007], [0.792, 3.009, 8.8], [7.914, 2.068, 6.525], [8.447, 5.785, 8.659], [2.76, 0.124, 5.785], [0.438, 2.083, 6.015], [8.849, 6.206, 10.193], [2.792, 8.955, 5.372], [2.168, 3.688, 12.259], [10.143, 7.223, 10.462], [7.882, 4.121, 12.002], [7.75, 7.158, 10.832], [9.357, 9.102, 12.539], [0.823, 3.657, 5.63], [5.054, 10.216, 10.724], [5.813, 0.975, 9.978], [8.284, 8.472, 15.28], [9.24, 1.108, 11.863], [2.461, 2.514, 11.183], [3.788, 9.513, 8.173], [1.086, 4.467, 8.081], [6.609, 2.054, 5.52], [2.963, 7.455, 6.202], [2.954, 6.396, 10.35], [4.731, 3.863, 5.895], [6.83, 3.044, 11.255], [4.3, 5.84, 9.657], [4.02, 1.155, 5.367], [5.227, 3.344, 11.465], [0.689, 6.841, 14.985], [4.501, 10.271, 12.226], [8.201, 5.135, 7.202], [9.337, 1.757, 5.772], [6.716, 5.608, 6.633], [1.444, 1.264, 11.498], [8.079, 3.522, 7.23], [2.84, 0.066, 7.404], [6.01, 0.874, 8.395], [5.462, 6.966, 9.656], [5.057, 2.26, 6.053], [9.622, 5.495, 6.432], [-0.031, 1.025, 10.815], [8.66, 10.576, 12.957], [3.342, 8.028, 7.68], [1.396, 0.926, 5.325], [5.08, 5.308, 6.62], [0.291, 6.771, 16.577], [6.222, 7.604, 10.93], [7.493, 1.018, 7.716], [1.217, 8.352, 12.24], [2.929, 3.623, 17.985], [1.676, 6.366, 6.219], [4.75, 4.615, 10.636], [7.771, 3.389, 14.845], [10.198, 2.298, 9.814], [4.261, 6.503, 5.822], [3.731, 9.665, 9.829], [6.299, 9.186, 10.644], [0.707, 5.04, 6.569], [-0.071, 8.61, 11.304], [0.707, 1.94, 7.597], [4.057, 2.186, 11.199], [5.08, 1.998, 7.666], [9.391, 0.414, 14.434], [8.509, 5.272, 21.822], [4.958, 10.774, 19.597], [6.726, 7.94, 17.685], [3.257, 2.686, 22.928], [6.757, 2.686, 22.93], [4.052, 6.262, 17.6], [5.006, 6.635, 23.303], [7.292, 6.927, 16.001], [1.453, 10.882, 19.642], [4.906, 8.032, 19.452], [6.721, 5.27, 17.588], [3.327, 10.379, 15.533], [-0.247, 9.409, 21.546], [8.51, 3.83, 23.352], [3.257, 9.408, 21.543], [0.045, 3.83, 18.151], [2.888, 8.73, 14.47], [3.261, 6.686, 21.344], [8.288, 2.772, 18.871], [6.814, 10.696, 17.704], [6.751, 9.407, 21.545], [8.502, 10.521, 21.829], [6.755, 6.688, 21.344], [8.502, 1.386, 23.302], [1.528, 2.816, 19.702], [-0.336, 1.789, 19.34], [5.005, 10.524, 21.832], [6.762, 4.158, 21.536], [1.506, 3.828, 23.346], [1.467, 9.711, 17.957], [5.006, 5.344, 19.687], [4.778, 4.446, 17.535], [3.767, 1.428, 14.44], [-0.243, 6.689, 21.343], [5.01, 5.274, 21.821], [5.006, 1.39, 23.308], [-0.246, 7.931, 22.932], [5.207, 2.674, 18.635], [3.256, 7.932, 22.932], [-0.041, 0.893, 17.578], [8.501, 9.076, 23.357], [3.082, 0.669, 17.551], [8.638, 4.515, 17.95], [1.72, 8.31, 19.278], [6.472, 6.608, 19.269], [-0.245, 2.685, 22.926], [1.505, 6.632, 23.299], [3.259, 4.156, 21.534], [1.505, 1.386, 23.299], [-0.247, 1.438, 21.343], [5.253, 9.93, 15.886], [6.819, 1.42, 19.244], [6.752, 7.932, 22.933], [3.27, 8.735, 17.18], [-0.007, 1.664, 15.732], [1.505, 10.52, 21.827], [5.188, 9.396, 17.951], [3.098, 6.985, 19.244], [1.788, 5.403, 19.708], [8.912, 3.081, 16.015], [4.215, 4.58, 15.612], [6.961, 5.332, 12.399], [3.263, 1.438, 21.345], [1.505, 9.075, 23.355], [3.311, 1.782, 19.196], [1.253, 10.495, 15.56], [6.753, 1.438, 21.346], [-0.243, 4.158, 21.532], [5.002, 9.079, 23.361], [1.509, 5.272, 21.821], [8.506, 6.634, 23.301], [5.008, 3.832, 23.347], [5.024, 3.487, 13.08], [2.216, 5.574, 11.902], [1.297, 2.91, 15.275], [5.494, 1.32, 13.494], [9.287, 6.136, 16.827], [5.489, 7.067, 15.274], [5.414, 5.639, 13.702], [7.111, 10.584, 13.299], [6.762, 2.112, 14.978], [5.332, 7.379, 12.257], [7.206, 4.911, 15.086], [3.186, 6.818, 15.675], [1.541, 6.004, 17.256], [0.189, 8.837, 14.58], [3.044, 3.397, 14.294], [8.294, 5.555, 19.595], [0.257, 8.392, 16.89], [7.269, 10.432, 15.593], [3.399, 8.331, 12.479]]}, "run_times": ["melt and quench of 2 cells with the learned potential PET-MAD, 64 runs (163 atoms): 2,110 to 5,695 s each on 4 vCPUs (AMD EPYC, Intel Xeon).", "r²SCAN relaxation in VASP, 128 runs (163 atoms): 940 to 15,876 s each on 16 vCPUs (AMD EPYC, Intel Xeon).", "HSE06 single point in VASP, 4 runs (163 atoms): 1,570 to 2,206 s each on 16 vCPUs (AMD EPYC)."]}